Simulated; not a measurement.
{"formula": "C10H10ClN3O2S", "space_group": "Cc", "property": "effective masses", "method": {"name": "r²SCAN+rVV10 without spin–orbit coupling or phonons, as the bare bands' conductivity masses, averaged over each edge's carriers at 300 K", "program": "The DFT code and BoltzTraP2 26.3.1"}, "notes": ["A carrier's mass is the harmonic mean over directions.", "The distance to the next band is the least at one k-point, among the states within 0.1 eV of the edge.", "A density-of-states mass gives the effective density of states at 300 K, and can lie under the conductivity mass where a band isn't parabolic.", "Coordinates of k are in the reciprocal axes of the conventional cell.", "The remaining notes are on the crystal's structure and ground state.", "In a crystal of molecules, the gap in r²SCAN+rVV10 was typically 35 to 45% narrower than by G₀W₀ in our tests."], "caution": "The crystal's structure or ground state is in some doubt; see the notes after the results.", "structure": {"cell": {"a": 13.02, "b": 13.306, "c": 8.604, "beta": 131.2}, "sites": [["C", "4a", 0, 0.0646, 0], ["C", "4a", 0.0307, 0.2844, 0.377], ["C", "4a", 0.012, 0.14, 0.9008], ["C", "4a", 0.1012, 0.4308, 0.3516], ["C", "4a", 0.2972, 0.3579, 0.3961], ["C", "4a", 0.3106, 0.2802, 0.3025], ["C", "4a", 0.393, 0.435, 0.4991], ["C", "4a", 0.4637, 0.2971, 0.8999], ["C", "4a", 0.4183, 0.2815, 0.305], ["C", "4a", 0.5, 0.1118, 0.8424], ["H", "4a", -0.0726, 0.2796, 0.7316], ["H", "4a", 0.075, 0.0049, 0.0793], ["H", "4a", 0.0956, 0.1375, 0.9015], ["H", "4a", 0.2117, 0.1244, 0.4644], ["H", "4a", 0.2641, 0.0069, 0.4578], ["H", "4a", 0.2369, 0.2198, 0.2279], ["H", "4a", 0.3861, 0.4928, 0.5803], ["H", "4a", 0.353, 0.2899, 0.7873], ["H", "4a", 0.4952, 0.2938, 1.0531], ["H", "4a", 0.4938, 0.3696, 0.883], ["O", "4a", 0.3053, 0.1134, 0.8488], ["O", "4a", 0.3896, 0.0513, 0.3374], ["N", "4a", 0.1411, 0.2656, 0.4024], ["N", "4a", 0.1844, 0.3554, 0.3875], ["N", "4a", 0.2399, 0.0528, 0.5242], ["S", "4a", 0.3563, 0.0521, 0.7738], ["Cl", "4a", 0.1235, 0.4477, 0.8223]], "relaxed_in": "r²SCAN+rVV10", "starting_structure": "a measured one from the Crystallography Open Database"}, "values": {"electron_mass_mₑ": 11, "electron_masses_by_direction_mₑ": {"at 14° from the normal to the bc plane": 6.0, "at 14° from c": 14, "along b": 24}, "electron_density_of_states_mass_mₑ": 8.7, "effective_density_of_conduction_states_at_300_K_per_cm3": 6.4e+20, "conduction_bottom_at": "zone-boundary point k = (0, 1, 0)", "distance_to_the_next_conduction_band_eV": 0.0, "hole_mass_mₑ": 6.1, "hole_masses_by_direction_mₑ": {"at 4° from a": 3.3, "at 4° from the normal to the ab plane": 9.3, "along b": 11}, "hole_density_of_states_mass_mₑ": 5.0, "effective_density_of_valence_states_at_300_K_per_cm3": 2.8e+20, "valence_top_at": "Γ", "distance_to_the_next_valence_band_eV": 0.01}, "ground_state": {"method": "r²SCAN+rVV10", "program": "dft", "energy_above_hull_meV_per_atom": 308, "magnetic_order": "none"}, "notes_on_the_results": {"notes": ["The remaining notes are on the crystal's structure and ground state.", "The crystal's relaxation moved far from the starting structure.", "Its volume ends 12% smaller and its cell's a ends 7% longer than in the measured structure from which it began. The calculation leaves out thermal and zero-point expansion."], "on_the_method": {"known_error": "We have no test on crystals of molecules or on bands as narrow as its electrons' and holes', whose masses depend strongly on the functional, and whose real carriers often hop as small polarons."}}, "run_times": {"this_property": ["r²SCAN+rVV10 single point with band energies, 5 runs (54 atoms, 3×3×3 k-mesh): from 27 s (bands at 5 k-points) to 1.9 min (bands at 254 k-points) on 16 vCPUs, summing to 5.0 min.", "BoltzTraP2, band interpolation and Boltzmann transport (54 atoms, 6 bands, 256 irreducible k-points): 4 s on 4 vCPUs (Intel Xeon).", "Together these used 81 vCPU-minutes."]}}